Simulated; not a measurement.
{"formula": "Ba3Sr2In4", "space_group": "P-3m1", "property": "optical response and colour of a metal", "method": {"name": "r²SCAN", "program": "dft", "known_error": "In our tests on 21 metals, its reflectance near 633 nm missed the measured one by 4 percentage points in the median, but by 19 to 28 in copper, TiN and AuAl₂, and in an earlier test by 38 in VN."}, "notes": ["The spectrum is that of independent particles, without local fields or spin–orbit coupling. The free electrons' damping isn't calculated, but taken as 0.1 eV. The transitions between bands are smeared by 0.1 eV, and their lifetimes, which would smooth peaks and dips, are left out.", "A reflectance is a flat surface's at normal incidence, and the colour is that of its mirror reflection in daylight. They and ε are means over polarisations. The film is free-standing and has that mean ε, and the sunlight is AM1.5G. The sphere is far smaller than the wavelength, and a value for a range is a mean over photon energy. The dip is the lowest clear local minimum from 390 to 750 nm, and its place is only rough.", "The lowest plasmon is taken as the first energy at which ε₁ rises through zero with an ε₂ under 2, or under 5 if that zero is sharp. The strongest peak of energy loss can lie far higher. Over 8 eV ε₁ often grazes zero, so the plasmon can be many eV wide, and another zero could have counted. Its energy hasn't been tested against measurement."], "structure": {"cell": {"a": 5.958, "c": 11.18}, "sites": [["Ba", "1a", 0, 0, 0], ["Ba", "2d", "1/3", "2/3", 0.4111], ["Sr", "2d", "1/3", "2/3", 0.7904], ["In", "2c", 0, 0, 0.356], ["In", "2d", "1/3", "2/3", 0.0982]], "relaxed_in": "r²SCAN", "starting_structure": "a calculated one from the Alexandria database"}, "values": {"unscreened_plasma_energy_of_free_electrons_eV": 2.65, "least_unscreened_plasma_energy_over_polarisations_eV": 2.43, "polarisation_of_plasmon_and_onset": "along c", "lowest_plasmon_eV": 9.29, "interband_onset_eV": null, "reflectance_percent": {"450 nm": 51, "550 nm": 60, "633 nm": 59, "650 nm": 59}, "permittivity_at_633_nm": {"ε1": -5.1, "ε2": 15}, "dip_in_reflectance": {"wavelength_nm": 720, "reflectance_percent": 57}, "interband_ε2": {"0.5 eV": 58, "0.75 eV": 35, "1 eV": 25, "1.25 eV": 25, "1.5 eV": 20, "2 eV": 15, "3 eV": 7.0, "5 eV": 3.5}, "plasmonic_quality_−ε1/ε2_at_633_nm": 0.33, "colour_CIELAB": {"L*": 81, "a*": -2, "b*": 7, "C*": 7}, "sunlight_absorbed_by_an_opaque_piece_percent": 41, "daylight_through_a_10_nm_film_percent": 34, "width_of_hyperbolic_range_eV": 0.0, "absorption_of_a_small_sphere_in_water_um2_per_um3": {"400 to 700 nm": 28, "700 to 1350 nm": 6.5}, "mean_interband_ε2_from_800_to_2500_nm": 31}, "ground_state": {"method": "r²SCAN", "program": "dft", "energy_above_hull_meV_per_atom": 59, "magnetic_order": "none"}, "notes_on_the_results": {"notes": ["The free electrons' plasma energy is 2.65 eV (2.4 across c and 3.0 along c). The plasmon is given for light polarised along c, where the crystal conducts best. With the transitions between bands, the lowest plasmon lies at 9.29 eV, where that polarisation's ε₁ rises through zero and ε₂, with the free electrons' part, is 0.45.", "For light polarised along c, the ε₂ of the transitions between bands is already over 1 at 0.3 eV, the lowest energy that is looked at, so no onset is given. A clear window, in which it stays under 1 just above the plasmon, is looked for only where the plasmon lies under 5 eV.", "At 633 nm, by axis, ε is −2.3 + 18i across c and −11 + 11i along c. Depending on the polarisation, it reflects 54% across c and 69% along c, a contrast of 15 points.", "The absorption of a small sphere of it in water has no strong, clear peak between 0.5 and 5 eV, but rises to 129 μm² per μm³ by 5 eV. The sphere's plasmon needs ε₁ near −3.5 and a small ε₂.", "From 0.89 eV to 1.13 eV, ε₁ is negative for one polarisation and positive for another. But to count as hyperbolic it has to be larger in size than ε₂ in both, and no such range is 0.05 eV wide. Within that stretch it comes nearest at 1.00 eV, where ε is 2.3 + 28i across c and −15 + 22i along c."]}, "run_times": {"this_property": ["r²SCAN single point with independent-particle optics (9 atoms, 243 k-points, 168 bands, k·p interpolation between the k-points): 62 s on 4 vCPUs (AMD EPYC)."]}}